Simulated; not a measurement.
{"material": "amorphous SiO₂/largely crystalline HfO₂ with an oxide layer of 75% Al and 25% Y", "family": "dipole layers between amorphous silica and largely crystalline hafnia", "design": {"dopant": "Al", "codopant": "Y", "share": 25}, "added_cations_1e14_per_cm2": {"Al": 5.44, "Y": 1.81}, "method": "Learned potentials made this structure. NEP89 quenched the two films, and PET-MAD relaxed them, and then, with every mass set to 25 u, melted the middle of the stack at 5000 K, held it at 3200 K for 4.5 ps, cooled it to 1400 K in 9 ps and then to 100 K, and relaxed it. r²SCAN at 500 eV (PAW, Γ point, dipole correction) then relaxed it for up to 12 steps, towards 0.12 eV/Å. Atoms tagged 0 stayed where the potentials put them, and those tagged 2 moved as one body. The undoped stacks' and crystalline oxides' values were calculated beforehand in the DFT code, with the same PAW files. A threshold shift is the vacuum step of a blank, which is the same stack with a layer of HfO₂, less this stack's.", "check_against_measurements": "This method missed its check: for six elements, differences between mean shifts were 0.32 V off, where 0.25 was allowed and predicting no change gives 0.44. That supports a large change's direction, and not its size. The other quantities are unchecked. Measured with Al alone, in other stacks: +40 mV for each 10¹⁴/cm² (Suarez-Segovia et al., IEEE Electron Device Letters), and +0.12 V for 0.56 nm of its oxide (Zheng et al., IEEE Transactions on Electron Devices, 2022). Measured with Y alone, in other stacks: −0.14 V for 0.1 nm of its oxide, and −0.22 V for 0.7 nm (Zheng et al., IEEE Transactions on Electron Devices, 2022).", "limits": "There is no silicon channel, gate metal or fixed charge, and the layer was put at the interface by hand. The potentials have no explicit long-range electrostatics. PET-MAD's energies favour large dipoles more than r²SCAN's do, so it probably exaggerates differences between layers. The slab's free faces can set its gap. The melt's height is fixed by an assumed volume for each oxide, which the added thickness mostly repeats.", "note": "This is one small glass. Its step scatters from glass to glass by 0.6 to 1.2 V, depending on the layer, so only the mean of many is a prediction. A state's shares are as the DFT code divides it among the atoms, and another division would give other shares.", "zero_of_the_shifts": "The blank only adds HfO₂ to HfO₂, which should shift nothing, yet its vacuum step lies 0.26 ± 0.05 V from that of the stack with no layer, for an unknown cause. So the zero of these shifts is unsure by about that much, and those from the blank were mostly more negative than the measured ones. This layer's mean shift is negative from the blank and positive from the stack with no layer, so the calculation doesn't show which way it moves a threshold.", "threshold_shift_of_all_cells_V": {"mean": -0.074, "standard_error": 0.081, "cells": 128, "mean_from_the_stack_with_no_layer": 0.19}, "r2SCAN": {"vacuum_step_hafnia_less_silica_eV": -1.363, "slab_gap_eV": 4.408, "highest_filled_state_shares": {"O": 0.95, "Si": 0.0, "Hf": 0.04, "Al": 0.0, "Y": 0.0}, "lowest_empty_state_shares": {"O": 0.42, "Si": 0.0, "Hf": 0.52, "Al": 0.04, "Y": 0.01}, "threshold_shift_V": -0.297, "largest_force_left_eV_per_angstrom": 0.083, "dopants": {"Al": {"effective_coordination_number": 4.17, "oxygen_bond_angstrom": 1.802, "share_of_its_oxygens_on_Si": 0.1, "share_of_its_oxygens_on_Hf": 0.8}, "Y": {"effective_coordination_number": 4.16, "oxygen_bond_angstrom": 2.214, "share_of_its_oxygens_on_Si": 0.14, "share_of_its_oxygens_on_Hf": 0.57}}, "Si_O_Si_bridges": 46, "oxygens_on_one_Si": 4, "O_O_bonds": 0}, "structure_from_the_learned_potentials": {"cell_angstrom": [10.5, 10.5, 29.0], "elements": "O O O O O O Si O O O O Si O Si O O O O O O Si Si O O O Si O O Si Si O O Si O O O Si Si O O O Si O Si O Si O O O O O Si Si Si O O Si Si O Si O Si O Si O O O Si O O O Si O Hf Hf O O Hf O Hf Hf O O Hf O O Hf O O O O O Hf Hf Hf O O O O O O Hf O Hf O O O Hf O Hf O Hf Hf Hf O O Hf O O O O O O Hf O O O O O O O O Hf O O O Hf Hf O O Hf Hf O O Al Al O O Y O Al O Al O O O O O Al Y O O O Al", "tags": "01110010100100101010101110010100001011001011010001100111001001001101110112221122112222222111111122212222122211122111112121111222112112212122211111111111111111111111", "positions_angstrom": [[5.513, 0.102, 5.762], [8.341, 1.145, 12.114], [8.361, 9.018, 11.202], [6.511, 7.194, 10.384], [1.048, 9.253, 6.525], [4.401, 6.578, 8.65], [4.327, 3.656, 9.868], [0.268, 1.223, 5.721], [6.219, 2.23, 13.006], [9.171, 1.807, 7.707], [7.974, 6.078, 5.592], [4.718, 2.384, 12.493], [6.774, 4.021, 6.571], [9.333, 6.546, 8.334], [6.342, 10.416, 15.512], [2.059, 8.61, 8.839], [9.488, 0.552, 9.9], [5.366, 3.629, 8.652], [9.18, 6.774, 9.933], [2.837, 3.448, 9.212], [5.181, 7.643, 9.591], [8.251, 4.642, 6.371], [4.38, 4.975, 10.838], [8.423, 3.87, 12.573], [4.162, 3.773, 13.139], [6.03, 10.327, 8.776], [4.247, 4.987, 6.608], [6.706, 0.243, 10.198], [10.263, 1.562, 8.859], [2.445, 8.613, 10.423], [8.074, 7.434, 7.78], [4.642, 2.486, 6.353], [9.298, 1.867, 6.087], [9.106, 3.44, 5.649], [1.296, 0.281, 13.393], [2.879, 0.58, 6.261], [7.846, 2.402, 13.064], [1.321, 6.028, 11.819], [4.71, 0.629, 8.235], [7.489, 8.835, 5.666], [3.746, 1.119, 12.963], [4.408, 0.924, 6.645], [1.462, 7.534, 11.179], [2.239, 0.783, 12.207], [7.22, 0.104, 7.722], [4.126, 5.265, 12.435], [5.75, 8.758, 8.539], [9.016, 5.047, 7.76], [2.831, 7.26, 6.705], [1.864, 2.211, 11.454], [2.332, 10.103, 11.074], [1.318, 0.357, 6.641], [1.547, 7.996, 7.432], [1.586, 3.329, 10.275], [2.638, 5.839, 12.723], [1.352, 4.854, 10.716], [7.268, 7.373, 6.346], [4.265, 6.544, 7.028], [4.272, 4.494, 17.89], [5.257, 3.793, 7.04], [1.049, 0.831, 8.178], [8.937, 5.385, 13.023], [5.643, 7.14, 6.386], [7.098, 10.354, 6.11], [4.671, 2.427, 10.876], [4.028, 8.215, 10.589], [0.276, 7.023, 7.714], [8.231, 0.125, 10.844], [5.176, 6.29, 13.042], [0.216, 2.92, 9.551], [8.124, 0.929, 5.449], [8.029, 7.425, 10.924], [2.18, 10.12, 19.89], [0.433, 1.823, 23.121], [0.433, 7.078, 23.119], [5.686, 2.976, 23.542], [3.273, 3.038, 16.113], [7.479, 5.927, 19.476], [9.187, 8.228, 23.544], [9.184, 9.663, 22.015], [0.63, 0.966, 19.33], [9.199, 7.118, 19.475], [2.178, 8.226, 23.545], [7.433, 7.079, 23.124], [7.432, 0.574, 21.534], [3.932, 0.574, 21.532], [2.183, 4.412, 22.022], [5.684, 8.227, 23.551], [9.184, 5.785, 23.492], [5.628, 7.204, 19.885], [9.344, 5.152, 17.074], [8.944, 7.728, 16.361], [5.639, 8.466, 18.348], [2.607, 7.616, 16.279], [7.513, 0.654, 19.275], [8.838, 10.115, 15.4], [7.436, 3.3, 21.728], [3.933, 5.825, 21.537], [0.436, 5.817, 21.539], [7.916, 1.693, 17.397], [0.435, 3.291, 21.73], [3.932, 7.076, 23.123], [5.68, 0.536, 23.489], [2.182, 9.661, 22.014], [3.78, 6.039, 15.469], [0.433, 8.541, 21.721], [2.186, 5.784, 23.494], [5.685, 4.416, 22.018], [6.88, 6.871, 17.785], [3.939, 0.557, 19.394], [3.962, 7.404, 17.86], [5.683, 9.664, 22.02], [9.187, 4.414, 22.021], [7.497, 5.738, 16.15], [2.14, 9.592, 16.099], [9.157, 4.584, 19.811], [2.231, 3.594, 17.761], [5.652, 1.915, 19.094], [2.181, 2.973, 23.55], [7.44, 9.464, 17.762], [3.934, 3.299, 21.733], [9.143, 1.872, 19.623], [2.185, 4.596, 19.726], [3.887, 6.084, 19.476], [5.766, 9.906, 19.869], [9.182, 0.533, 23.488], [3.934, 8.547, 21.734], [0.432, 0.567, 21.536], [8.789, 5.57, 14.606], [0.064, 10.329, 17.879], [7.432, 5.826, 21.54], [2.565, 1.936, 18.946], [9.43, 8.716, 18.212], [9.184, 2.975, 23.547], [5.681, 5.785, 23.492], [4.419, 10.103, 17.684], [7.434, 1.83, 23.117], [0.688, 6.167, 19.359], [7.432, 8.548, 21.733], [2.182, 0.531, 23.486], [3.932, 1.826, 23.118], [9.041, 3.323, 18.163], [2.242, 7.148, 19.869], [8.987, 9.826, 19.896], [7.542, 8.936, 15.835], [5.005, 7.052, 14.579], [10.485, 5.745, 12.661], [0.422, 2.68, 17.872], [0.38, 9.534, 14.895], [0.582, 7.575, 17.776], [10.396, 6.466, 16.398], [6.577, 7.503, 15.288], [5.655, 3.592, 18.622], [1.445, 5.422, 17.312], [6.025, 4.591, 15.587], [8.1, 6.563, 12.279], [4.034, 8.47, 14.952], [5.665, 4.68, 19.981], [4.342, 4.451, 15.969], [4.08, 0.043, 15.513], [8.233, 2.219, 14.605], [0.911, 7.311, 15.187], [7.17, 4.298, 18.021], [7.769, 1.009, 15.743]]}, "structure_after_r2SCAN": {"cell_angstrom": [10.5, 10.5, 29.0], "elements": "O O O O O O Si O O O O Si O Si O O O O O O Si Si O O O Si O O Si Si O O Si O O O Si Si O O O Si O Si O Si O O O O O Si Si Si O O Si Si O Si O Si O Si O O O Si O O O Si O Hf Hf O O Hf O Hf Hf O O Hf O O Hf O O O O O Hf Hf Hf O O O O O O Hf O Hf O O O Hf O Hf O Hf Hf Hf O O Hf O O O O O O Hf O O O O O O O O Hf O O O Hf Hf O O Hf Hf O O Al Al O O Y O Al O Al O O O O O Al Y O O O Al", "tags": "01110010100100101010101110010100001011001011010001100111001001001101110112221122112222222111111122212222122211122111112121111222112112212122211111111111111111111111", "positions_angstrom": [[5.513, 0.102, 5.762], [8.364, 1.119, 12.075], [8.355, 9.0, 11.164], [6.516, 7.169, 10.361], [1.048, 9.253, 6.525], [4.401, 6.578, 8.65], [4.325, 3.642, 9.856], [0.268, 1.223, 5.721], [6.257, 2.22, 12.97], [9.171, 1.807, 7.707], [7.974, 6.078, 5.592], [4.756, 2.381, 12.463], [6.774, 4.021, 6.571], [9.333, 6.546, 8.334], [6.473, 10.37, 15.404], [2.059, 8.61, 8.839], [9.491, 0.524, 9.867], [5.366, 3.629, 8.652], [9.188, 6.758, 9.926], [2.837, 3.448, 9.212], [5.185, 7.642, 9.586], [8.251, 4.642, 6.371], [4.382, 4.963, 10.805], [8.456, 3.845, 12.428], [4.209, 3.772, 13.118], [6.03, 10.327, 8.776], [4.247, 4.987, 6.608], [6.707, 0.244, 10.192], [10.263, 1.562, 8.859], [2.46, 8.625, 10.418], [8.074, 7.434, 7.78], [4.642, 2.486, 6.353], [9.298, 1.867, 6.087], [9.106, 3.44, 5.649], [1.364, 0.287, 13.43], [2.879, 0.58, 6.261], [7.888, 2.399, 12.986], [1.37, 6.029, 11.789], [4.71, 0.629, 8.235], [7.489, 8.835, 5.666], [3.792, 1.115, 12.937], [4.408, 0.924, 6.645], [1.492, 7.538, 11.17], [2.266, 0.786, 12.216], [7.22, 0.104, 7.722], [4.166, 5.256, 12.397], [5.75, 8.758, 8.539], [9.016, 5.047, 7.76], [2.831, 7.26, 6.705], [1.884, 2.215, 11.467], [2.345, 10.112, 11.075], [1.318, 0.357, 6.641], [1.547, 7.996, 7.432], [1.595, 3.321, 10.278], [2.685, 5.836, 12.701], [1.393, 4.857, 10.686], [7.268, 7.373, 6.346], [4.265, 6.544, 7.028], [4.429, 4.419, 17.75], [5.257, 3.793, 7.04], [1.049, 0.831, 8.178], [8.981, 5.341, 12.915], [5.643, 7.14, 6.386], [7.098, 10.354, 6.11], [4.691, 2.415, 10.853], [4.044, 8.23, 10.584], [0.276, 7.023, 7.714], [8.236, 0.105, 10.812], [5.268, 6.264, 12.932], [0.215, 2.91, 9.572], [8.124, 0.929, 5.449], [8.03, 7.412, 10.9], [2.333, 10.03, 19.723], [0.61, 1.734, 22.97], [0.611, 6.989, 22.968], [5.864, 2.888, 23.391], [3.433, 2.972, 15.973], [7.664, 5.843, 19.342], [9.365, 8.139, 23.392], [9.362, 9.574, 21.864], [0.762, 0.826, 19.126], [9.368, 7.04, 19.401], [2.356, 8.137, 23.394], [7.61, 6.991, 22.973], [7.61, 0.485, 21.383], [4.11, 0.485, 21.381], [2.361, 4.323, 21.871], [5.861, 8.139, 23.4], [9.361, 5.697, 23.341], [5.8, 7.126, 19.745], [9.493, 5.133, 16.969], [9.162, 7.733, 16.203], [5.814, 8.401, 18.22], [2.83, 7.615, 16.144], [7.675, 0.59, 19.119], [8.936, 10.114, 15.227], [7.614, 3.211, 21.576], [4.111, 5.736, 21.386], [0.614, 5.728, 21.388], [8.055, 1.638, 17.269], [0.612, 3.202, 21.579], [4.11, 6.987, 22.972], [5.858, 0.447, 23.338], [2.36, 9.572, 21.863], [3.968, 6.003, 15.356], [0.611, 8.452, 21.57], [2.364, 5.695, 23.342], [5.862, 4.328, 21.867], [7.127, 6.851, 17.683], [4.094, 0.483, 19.243], [4.145, 7.331, 17.732], [5.86, 9.576, 21.868], [9.365, 4.326, 21.87], [7.644, 5.671, 16.04], [2.382, 9.576, 16.044], [9.355, 4.501, 19.662], [2.373, 3.5, 17.617], [5.812, 1.849, 18.948], [2.359, 2.884, 23.399], [7.612, 9.418, 17.633], [4.111, 3.21, 21.582], [9.309, 1.81, 19.471], [2.356, 4.495, 19.57], [4.068, 6.002, 19.331], [5.942, 9.834, 19.731], [9.36, 0.444, 23.336], [4.112, 8.459, 21.583], [0.61, 0.478, 21.384], [8.869, 5.457, 14.498], [0.204, 10.217, 17.619], [7.61, 5.737, 21.388], [2.7, 1.828, 18.773], [9.57, 8.594, 18.1], [9.361, 2.886, 23.396], [5.859, 5.696, 23.341], [4.606, 10.037, 17.556], [7.611, 1.741, 22.966], [0.854, 6.072, 19.242], [7.61, 8.459, 21.582], [2.36, 0.442, 23.335], [4.11, 1.737, 22.967], [9.22, 3.249, 18.015], [2.423, 7.038, 19.742], [9.229, 9.796, 19.731], [7.707, 8.904, 15.702], [5.176, 7.028, 14.464], [10.525, 5.726, 12.598], [0.571, 2.556, 17.682], [0.512, 9.554, 15.001], [0.746, 7.503, 17.703], [10.616, 6.404, 16.317], [6.739, 7.456, 15.196], [5.82, 3.522, 18.467], [1.557, 5.316, 17.18], [6.175, 4.519, 15.48], [8.125, 6.549, 12.251], [4.213, 8.448, 14.802], [5.837, 4.596, 19.832], [4.49, 4.395, 15.826], [4.246, 0.039, 15.373], [8.306, 2.243, 14.518], [1.116, 7.298, 15.127], [7.342, 4.231, 17.888], [7.878, 0.981, 15.61]]}, "run_times": ["melt and quench of 2 cells with the learned potential PET-MAD, 64 runs (164 atoms): 2,008 to 5,995 s each on 4 vCPUs (AMD EPYC, Intel Xeon).", "r²SCAN relaxation, 128 runs (164 atoms): 88 to 833 s each on 16 vCPUs (AMD EPYC, Intel Xeon).", "HSE06 single point, 4 runs (164 atoms): 411 to 614 s each on 16 vCPUs (AMD EPYC)."]}